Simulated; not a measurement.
{"material": "amorphous Zr₀.₇Si₀.₃O₁.₇₁N₀.₁₉ on 4H-SiC", "family": "amorphous insulators on GaN and silicon carbide", "design": {"channel": "4H-SiC", "host": "Zr", "guest": "Si", "share": 0.3, "nitrogen": 0.1}, "what": "one cell of amorphous Zr₀.₇Si₀.₃O₁.₇₁N₀.₁₉", "formula": "Zr25N6O63Si11", "method": "Quenched from the melt with the learned potential PET-MAD, which also gave the vibrations, and relaxed with its cell in r²SCAN (our DFT code). The gap with vibrations is from one snapshot, so its difference from the gap at rest is noisy. A gap is at Γ. It passes over one filled level for every 20 anions, and up to as many empty ones that are spread over fewer than ten atoms. The optical permittivity is from r²SCAN in VASP.", "check_against_measurements": {"summary": "Barriers for holes were compared with 18 photoemission values from three groups, mostly of simple oxides on GaN. A change of insulator within one group's values was 0.63 eV off, against 1.03 eV for predicting no change, but among the metal oxides alone it was hardly better than predicting no change. Barriers for electrons failed the same check (1.6 eV off, no better than no change), and oxynitrides, the interface's own dipole and the other properties are unchecked.", "properties": {"barrier for holes": {"bar": "missed, with an error in a change of 0.63 eV, where 0.5 was allowed and predicting no change gives 1.03", "least_change_taken_as_resolved": "0.65 eV"}}, "failed": {"barrier for electrons": "an error in a change of 1.63 eV, against a bar of 0.50 and 1.60 for predicting no change"}}, "known_limit": "Against 12 measured cases on GaN and SiC, ten of this method's conduction edges were within about 0.8 eV, as often high as low. MgO's was about 3 eV too low, and that of an oxide of Al and Ti 1.5 eV too high. So a change in the barrier for electrons between insulators was no better than predicting none.", "caveats": ["By our own rule, a cell is partly crystallised if its cations' strongest Bragg peak is over half a perfect crystal's. Glassy ones have 0.15 to 0.4 of it, and some lie between.", "The hybrid's gaps of these glasses can miss those of real films by about 2 eV either way. Silica's is 9.9 eV against a measured 8.9 (Afanas'ev and Stesmans, 2000), and MgO's barriers on GaN are 2.3 eV for holes and 0.1 for electrons, against a measured 1.2 and 2.8 (Supardan and colleagues, 2019)."], "quench_ps": 13.8, "partly_crystallised": false, "density_g_cm3": 4.114, "optical_permittivity_zz": 3.581, "gap_ev": {"r2scan": 3.675, "hse06": 4.62, "dielectric_dependent_pbe0": 5.633, "dielectric_dependent_pbe0_with_vibrations": 5.481}, "cations": {"Si": {"anions_around": 4.0, "median_bond_angstrom": 1.631}, "Zr": {"anions_around": 6.2, "median_bond_angstrom": 2.124}}, "largest_force_left_ev_angstrom": 0.048, "structure_from_learned_potential": {"lattice_angstrom": [[11.364, 0.0, 0.0], [0.0, 11.364, 0.0], [0.0, 0.0, 11.364]], "sites_fractional": [["O", 0.6647, 0.796, 0.6968], ["O", 0.6574, 0.9847, 0.5074], ["O", 0.0941, 0.4182, 0.6127], ["O", 0.5553, 0.6808, 0.857], ["O", 0.9502, 0.8379, 0.8356], ["O", 0.3349, 0.7802, 0.4748], ["Zr", 0.6686, 0.1135, 0.9042], ["Zr", 0.3812, 0.1692, 0.4345], ["Zr", 0.8435, 0.7836, 0.7101], ["O", 0.5952, 0.7196, 0.0713], ["Zr", 0.7016, 0.6095, 0.9643], ["O", 0.0963, 0.8126, 0.391], ["N", 0.9115, 0.2252, 0.1217], ["Zr", 0.9142, 0.2969, 0.6499], ["Zr", 0.5267, 0.3074, 0.1088], ["O", 0.7996, 0.7574, 0.0081], ["Si", 0.1234, 0.3276, 0.4994], ["O", 0.3318, 0.0393, 0.548], ["O", 0.403, 0.3463, 0.4555], ["O", 0.0361, 0.6145, 0.7226], ["Si", 0.1491, 0.3278, 0.9965], ["Si", 0.235, 0.956, 0.907], ["Zr", 0.7219, 0.5626, 0.5307], ["O", 0.8097, 0.6308, 0.8138], ["N", 0.15, 0.3875, 0.3689], ["O", 0.3673, 0.7342, 0.0209], ["Zr", 0.8148, 0.789, 0.3783], ["O", 0.6519, 0.3168, 0.2323], ["O", 0.4872, 0.184, 0.951], ["N", 0.9875, 0.2651, 0.4739], ["Si", 0.9503, 0.1546, 0.9939], ["O", 0.0513, 0.6832, 0.0359], ["O", 0.4261, 0.5784, 0.4632], ["O", 0.1067, 0.444, 0.9309], ["Zr", 0.1999, 0.0974, 0.6649], ["O", 0.8775, 0.9491, 0.3931], ["Si", 0.1094, 0.5639, 0.6135], ["N", 0.457, 0.9675, 0.3466], ["O", 0.9271, 0.6702, 0.3173], ["Si", 0.3479, 0.1811, 0.9177], ["O", 0.0656, 0.6039, 0.4861], ["O", 0.7082, 0.0428, 0.1669], ["O", 0.1532, 0.9952, 0.8016], ["Zr", 0.788, 0.3619, 0.1178], ["Zr", 0.6946, 0.87, 0.1095], ["Si", 0.4684, 0.4541, 0.3939], ["Si", 0.7265, 0.0431, 0.6185], ["O", 0.8689, 0.8685, 0.1797], ["O", 0.0246, 0.1608, 0.6686], ["O", 0.4455, 0.1778, 0.2088], ["Zr", 0.011, 0.2883, 0.2842], ["O", 0.2913, 0.2985, 0.9819], ["Zr", 0.5058, 0.7889, 0.3772], ["Zr", 0.211, 0.7281, 0.1096], ["O", 0.4476, 0.7145, 0.653], ["O", 0.8025, 0.4058, 0.5416], ["O", 0.8577, 0.3857, 0.2881], ["O", 0.612, 0.4539, 0.4215], ["N", 0.5889, 0.4795, 0.0463], ["O", 0.6189, 0.5648, 0.6657], ["O", 0.8441, 0.501, 0.014], ["O", 0.8449, 0.703, 0.5468], ["Zr", 0.625, 0.0459, 0.3405], ["Si", 0.3565, 0.6629, 0.556], ["O", 0.6516, 0.0847, 0.7328], ["O", 0.3155, 0.1741, 0.7823], ["O", 0.0251, 0.108, 0.3136], ["O", 0.1644, 0.8708, 0.9965], ["O", 0.6504, 0.942, 0.9417], ["O", 0.3579, 0.9057, 0.8533], ["Si", 0.5729, 0.69, 0.7157], ["Zr", 0.8876, 0.0454, 0.2183], ["O", 0.2798, 0.5571, 0.0898], ["O", 0.1351, 0.3447, 0.1405], ["O", 0.248, 0.601, 0.6205], ["O", 0.7946, 0.1687, 0.5783], ["O", 0.2874, 0.0673, 0.9926], ["O", 0.4934, 0.9284, 0.0965], ["Zr", 0.241, 0.4615, 0.2374], ["O", 0.6619, 0.8558, 0.2911], ["O", 0.6566, 0.6915, 0.4257], ["Zr", 0.967, 0.8345, 0.0037], ["O", 0.2617, 0.0899, 0.3269], ["Zr", 0.4857, 0.8343, 0.9436], ["O", 0.1583, 0.6267, 0.2689], ["O", 0.9065, 0.3974, 0.7899], ["O", 0.8415, 0.958, 0.6404], ["O", 0.1112, 0.9963, 0.5293], ["O", 0.8455, 0.142, 0.8969], ["Zr", 0.9605, 0.0793, 0.4934], ["Zr", 0.7275, 0.3006, 0.4043], ["Zr", 0.9666, 0.5347, 0.8731], ["Zr", 0.4607, 0.5917, 0.1148], ["O", 0.0729, 0.2152, 0.9487], ["Si", 0.0621, 0.6785, 0.3653], ["O", 0.68, 0.2577, 0.0169], ["O", 0.574, 0.1936, 0.4269], ["O", 0.225, 0.2368, 0.5416], ["O", 0.4438, 0.7033, 0.2518], ["O", 0.2519, 0.8754, 0.2233], ["Zr", 0.234, 0.9266, 0.4109], ["O", 0.9708, 0.0197, 0.0456], ["Zr", 0.3683, 0.015, 0.1866], ["N", 0.4264, 0.4532, 0.2473], ["O", 0.795, 0.1486, 0.347]]}, "structure_after_r2scan": {"lattice_angstrom": [[11.196, -0.043, 0.026], [-0.043, 11.523, -0.261], [0.026, -0.261, 11.524]], "sites_fractional": [["O", 0.671, 0.7771, 0.7149], ["O", 0.6541, 0.9559, 0.512], ["O", 0.1169, 0.4369, 0.6066], ["O", 0.5548, 0.6661, 0.8645], ["O", 0.9362, 0.8548, 0.8334], ["O", 0.3527, 0.7913, 0.4832], ["Zr", 0.6703, 0.1004, 0.9059], ["Zr", 0.3884, 0.1655, 0.4357], ["Zr", 0.8517, 0.7512, 0.7235], ["O", 0.5995, 0.7141, 0.0775], ["Zr", 0.703, 0.6018, 0.9709], ["O", 0.1079, 0.8122, 0.4131], ["N", 0.9075, 0.2293, 0.1172], ["Zr", 0.898, 0.2863, 0.6439], ["Zr", 0.5126, 0.3028, 0.0973], ["O", 0.8067, 0.7477, 0.012], ["Si", 0.1303, 0.3358, 0.5001], ["O", 0.3363, 0.0439, 0.549], ["O", 0.4133, 0.3401, 0.4452], ["O", 0.0196, 0.6206, 0.7177], ["Si", 0.1522, 0.3349, 0.9972], ["Si", 0.2422, 0.9514, 0.8981], ["Zr", 0.7111, 0.5551, 0.5298], ["O", 0.8109, 0.6143, 0.8231], ["N", 0.1512, 0.3839, 0.366], ["O", 0.3703, 0.7326, 0.0289], ["Zr", 0.8004, 0.8093, 0.4412], ["O", 0.6367, 0.3186, 0.2245], ["O", 0.4864, 0.1794, 0.938], ["N", 0.9869, 0.2776, 0.479], ["Si", 0.953, 0.1616, 0.988], ["O", 0.0523, 0.6851, 0.0145], ["O", 0.3974, 0.5695, 0.4687], ["O", 0.118, 0.4461, 0.927], ["Zr", 0.1972, 0.1035, 0.662], ["O", 0.8567, 0.9726, 0.3809], ["Si", 0.1018, 0.578, 0.6063], ["N", 0.4728, 0.9796, 0.3429], ["O", 0.9105, 0.7128, 0.3397], ["Si", 0.3435, 0.1804, 0.9138], ["O", 0.0536, 0.6027, 0.4778], ["O", 0.7125, 0.0355, 0.18], ["O", 0.1709, 0.9848, 0.7852], ["Zr", 0.7789, 0.3645, 0.1142], ["Zr", 0.7063, 0.8598, 0.1205], ["Si", 0.4535, 0.4583, 0.3892], ["Si", 0.7369, 0.0092, 0.6198], ["O", 0.8886, 0.8857, 0.156], ["O", 0.0235, 0.1646, 0.6622], ["O", 0.4323, 0.1803, 0.1901], ["Zr", 0.0009, 0.2981, 0.2878], ["O", 0.2967, 0.2986, 0.9897], ["Zr", 0.5138, 0.8045, 0.3815], ["Zr", 0.2063, 0.7303, 0.1045], ["O", 0.447, 0.7045, 0.6632], ["O", 0.7759, 0.3888, 0.5409], ["O", 0.8492, 0.3988, 0.2816], ["O", 0.6008, 0.4712, 0.4068], ["N", 0.5903, 0.4764, 0.0534], ["O", 0.6151, 0.5522, 0.6685], ["O", 0.8477, 0.4905, 0.0091], ["O", 0.8424, 0.6749, 0.5582], ["Zr", 0.6587, 0.0399, 0.3534], ["Si", 0.3543, 0.6735, 0.5591], ["O", 0.6669, 0.0484, 0.7371], ["O", 0.3063, 0.1859, 0.7818], ["O", 0.03, 0.1205, 0.3057], ["O", 0.1689, 0.8709, 0.9873], ["O", 0.6626, 0.9379, 0.9561], ["O", 0.3713, 0.8972, 0.8602], ["Si", 0.5716, 0.6762, 0.7248], ["Zr", 0.8954, 0.0573, 0.2023], ["O", 0.2742, 0.5633, 0.0941], ["O", 0.1249, 0.358, 0.137], ["O", 0.2297, 0.644, 0.6197], ["O", 0.8049, 0.1303, 0.5805], ["O", 0.2843, 0.0686, 0.9808], ["O", 0.4996, 0.9217, 0.1025], ["Zr", 0.2243, 0.4761, 0.2392], ["O", 0.6787, 0.8468, 0.2999], ["O", 0.6436, 0.7076, 0.4607], ["Zr", 0.9715, 0.842, 0.9955], ["O", 0.2673, 0.084, 0.3305], ["Zr", 0.494, 0.8256, 0.9517], ["O", 0.1319, 0.6372, 0.2623], ["O", 0.9168, 0.3927, 0.7787], ["O", 0.8413, 0.9069, 0.6109], ["O", 0.1139, 0.0077, 0.5175], ["O", 0.8459, 0.1459, 0.8932], ["Zr", 0.9681, 0.0903, 0.475], ["Zr", 0.7073, 0.3116, 0.3852], ["Zr", 0.9723, 0.5276, 0.8739], ["Zr", 0.459, 0.5927, 0.1232], ["O", 0.0751, 0.2245, 0.9438], ["Si", 0.0493, 0.691, 0.3713], ["O", 0.6742, 0.2471, 0.0201], ["O", 0.5838, 0.186, 0.4271], ["O", 0.2264, 0.2396, 0.5386], ["O", 0.4556, 0.7, 0.2641], ["O", 0.2523, 0.8728, 0.2251], ["Zr", 0.2425, 0.927, 0.414], ["O", 0.9822, 0.0318, 0.0324], ["Zr", 0.3756, 0.0134, 0.1903], ["N", 0.4099, 0.4584, 0.2466], ["O", 0.8061, 0.1741, 0.3391]]}, "run_times": ["r²SCAN and HSE06 on the channel's crystal in our DFT code (8 atoms): 8 s on 16 vCPUs (Intel Xeon).", "melt, quench and vibrations of the glass with PET-MAD, 6 runs (105 atoms): 953 to 1,936 s each on 4 vCPUs (AMD EPYC, Intel Xeon).", "r²SCAN relaxation of the glass in our DFT code, 6 runs (105 atoms): 197 to 907 s each on 16 vCPUs (AMD EPYC, Intel Xeon).", "levels of the glass in our DFT code, once with HSE06 and twice with dielectric-dependent PBE0, 6 runs (105 atoms): 199 to 550 s each on 16 vCPUs (AMD EPYC, Intel Xeon).", "melt and quench of the insulator on the channel with PET-MAD, 10 runs (278 atoms): 1,479 to 4,851 s each on 16 vCPUs (AMD EPYC).", "r²SCAN relaxation of the stack in our DFT code, 10 runs (374 atoms): 189 to 527 s each on 16 vCPUs (AMD EPYC, Intel Xeon)."]}